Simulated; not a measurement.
{"formula": "Tl4Ba3O9", "space_group": "R3", "property": "electric field gradients and quadrupole couplings", "method": {"name": "r²SCAN", "program": "dft", "known_error": "In our tests on 74 crystals, 83 quadrupole couplings of various elements lay typically 10% from the measured ones, and within 25% four times in five, though small ones can be far off."}, "notes": ["The gradients are for atoms at rest. Vzz is the tensor's principal value of largest size. A coupling is the size of eQVzz/h, for the isotope's tabulated quadrupole moment Q (Stone, IAEA, INDC(NDS)-0833, 2021). A site's number counts its element's sites in the structure's order.", "Spin–orbit coupling is left out, which can move the gradients at and beside Tl. In our tests it moved some heavy elements' by next to nothing, and Bi's in Bi₂Se₃ by over half.", "We haven't compared a gradient at Tl1, Tl2, Tl3 and Tl4 with measurement, so the known error doesn't cover it."], "caution": "Some of these results are doubtful; see the notes after them.", "values": {"sites": {"Tl1": {"Vzz_1e21_V_per_m2": -5.65, "asymmetry": 0.0}, "Tl2": {"Vzz_1e21_V_per_m2": -8.69, "asymmetry": 0.0}, "Tl3": {"Vzz_1e21_V_per_m2": -4.28, "asymmetry": 0.0}, "Tl4": {"Vzz_1e21_V_per_m2": -3.98, "asymmetry": 0.0}, "Ba1": {"Vzz_1e21_V_per_m2": 16.2, "asymmetry": 0.0, "isotope": "137Ba", "quadrupole_coupling_size_MHz": 92.3, "highest_NQR_line_MHz": 46.2}, "Ba2": {"Vzz_1e21_V_per_m2": 11.7, "asymmetry": 0.0, "isotope": "137Ba", "quadrupole_coupling_size_MHz": 66.7, "highest_NQR_line_MHz": 33.4}, "Ba3": {"Vzz_1e21_V_per_m2": 12.4, "asymmetry": 0.0, "isotope": "137Ba", "quadrupole_coupling_size_MHz": 70.5, "highest_NQR_line_MHz": 35.3}, "O1": {"Vzz_1e21_V_per_m2": 7.62, "asymmetry": 0.95, "Vzz_axis": "towards a neighbouring Tl", "isotope": "17O", "quadrupole_coupling_size_MHz": 4.72, "highest_NQR_line_MHz": 1.26}, "O2": {"Vzz_1e21_V_per_m2": 10.3, "asymmetry": 0.06, "Vzz_axis": "towards a neighbouring Tl", "isotope": "17O", "quadrupole_coupling_size_MHz": 6.35, "highest_NQR_line_MHz": 1.9}, "O3": {"Vzz_1e21_V_per_m2": 7.26, "asymmetry": 0.99, "isotope": "17O", "quadrupole_coupling_size_MHz": 4.5, "highest_NQR_line_MHz": 1.19}}}, "structure": {"cell": {"a": 6.081, "c": 25.462}, "sites": [["Tl", "3a", 0, 0, 0], ["Tl", "3a", 0, 0, 0.1227], ["Tl", "3a", 0, 0, 0.4409], ["Tl", "3a", 0, 0, 0.5644], ["Ba", "3a", 0, 0, 0.2723], ["Ba", "3a", 0, 0, 0.698], ["Ba", "3a", 0, 0, 0.8637], ["O", "9b", 0.0168, 0.5819, 0.7268], ["O", "9b", 0.0977, 0.3361, 0.6148], ["O", "9b", 0.1104, 0.7665, 0.1735]], "relaxed_in": "r²SCAN", "starting_structure": "a calculated one from the Alexandria database"}, "ground_state": {"method": "r²SCAN", "program": "dft", "energy_above_hull_meV_per_atom": 57, "magnetic_order": "none"}, "notes_on_the_results": {"notes": ["By Löwdin's projections, O1's p orbital along the axis of Vzz holds 1.51 electrons, and the two across it 1.71 each on average; O2's p orbital along the axis of Vzz holds 1.49 electrons, and the two across it 1.74 each on average; O3's p orbital along the axis of Vzz holds 1.52 electrons, and the two across it 1.71 each on average. These counts move charge from anions to cations, so they compare only between sites with like neighbours, and to about 0.03 electron. In our tests such counts followed large changes of a gradient, but not always those of about 10%.", "Where the asymmetry is near 1, Vzz's sign and axis say little.", "The remaining notes are on the crystal's structure and ground state.", "In r²SCAN, a gap as narrow as this crystal's is often half the real one, or less."]}, "run_times": {"this_property": ["r²SCAN single point with electric field gradients (16 atoms, 196 k-points): 11 s on 16 vCPUs (Intel Xeon).", "r²SCAN single point (16 atoms, 196 k-points): 8 s on 16 vCPUs (AMD EPYC).", "Together these used 5.1 vCPU-minutes."]}}